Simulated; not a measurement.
{"formula": "Li2Ca2Si5O13", "space_group": "P-1", "property": "relaxed structure and formation energy", "method": {"name": "r²SCAN", "program": "dft", "known_error": "On oxides and halides in our tests, it missed measured formation enthalpies by 0.07 eV per atom and volumes by 1% on average. Its competing phases and elements may have used one too. Put on one zero, their energies agreed within 0.13 meV per atom in nine of ten, but about one magnetic run in fifty ended in another state."}, "notes": ["A learned potential took the relaxation's first steps, and DFT finished it. No distortion of lower symmetry was looked for, except any that an order of spins or orbitals brings, so the crystal may be unstable against one.", "The hull is built from a list of measured and predicted phases of these elements, in the same method. Most of those were relaxed by a learned potential and then loosely by DFT, which in a few left the potential's cell as it was.", "A label such as Li1 counts that element's sites, in the structure's order.", "The formation energy is relative to bcc Li, fcc Ca, diamond Si and O₂ molecules.", "Our list of phases has no other structure of this formula, so none was compared.", "The gap in r²SCAN is typically 20 to 30% too narrow, by our tests."], "values": {"formation_energy_eV_per_atom": -3.056, "energy_above_hull_meV_per_atom": 5, "cohesive_energy_eV_per_atom": 6.13, "band_gap_eV": 5.58, "gap_is_direct": false, "least_direct_gap_eV": 5.59, "density_g_per_cm3": 2.74, "volume_Å3_per_atom": 12.17, "magnetic_order": "none", "dimensions_of_bonding": 3, "is_polar": false, "nearest_neighbours_Å": {"Si–O": 1.59, "Li–O": 1.82, "Ca–O": 2.26}, "neighbours": {"Li1": "5 O (4 at 1.97 to 2.15 and 1 at 2.75 Å) and 1 Li at 2.69 Å [1 more O at 2.87 Å]", "Li2": "4 O (3 at 1.82 to 1.92 and 1 at 2.41 Å) [LiO₄, with angles of 73 to 131°]", "Ca1": "6 O at 2.29 to 2.45 Å [CaO₆ octahedron, angles 77 to 113°; 1 more O at 3.26 Å]", "Ca2": "6 O at 2.26 to 2.65 Å [CaO₆ octahedron, uneven bonds, angles 73 to 106°]", "Si1, Si2, Si3, Si4 and Si5": "4 O at 1.59 to 1.66 Å [SiO₄ tetrahedron, angles 104 to 117°]", "O1": "1 Si at 1.59 Å, 2 Li at 1.85 and 2.06 Å and 1 Ca at 2.30 Å", "O2": "2 Si at 1.64 and 1.65 Å (139° apart) and 1 Li at 2.15 Å", "O3": "1 Si at 1.60 Å and 3 Ca (1 at 2.41, 1 at 2.42 and 1 at 2.44 Å)", "O4, O6 and O9": "2 Si at 1.62 to 1.66 Å (132 to 144° apart)", "O5": "2 Si at 1.66 Å (129° apart) and 1 Li at 1.92 Å", "O7": "1 Si at 1.60 Å and 2 Ca at 2.28 and 2.29 Å", "O8": "1 Si at 1.62 Å, 1 Li at 1.97 Å and 2 Ca at 2.39 and 2.40 Å", "O10": "1 Si at 1.60 Å, 1 Li at 2.41 Å and 3 Ca (2 at 2.45 and 1 at 2.65 Å)", "O11": "1 Si at 1.59 Å, 2 Li at 1.82 and 2.05 Å and 1 Ca at 2.26 Å", "O12": "2 Si at 1.60 and 1.61 Å (159° apart)", "O13": "2 Si at 1.61 and 1.66 Å (142° apart) and 1 Li at 2.75 Å"}, "shortest_distances_of_other_pairs_Å": {"Li–Si": 2.7, "Si–Si": 2.98, "Li–Ca": 3.05, "Ca–Si": 3.28, "Ca–Ca": 3.6}, "lowest_mixture_of_other_formulas": [{"formula": "CaSiO3", "space_group": "P-1", "share_of_atoms": 0.455, "formation_energy_eV_per_atom": -3.277, "structure_is_from": "the Materials Project"}, {"formula": "Li2Si2O5", "space_group": "Ccc2", "share_of_atoms": 0.409, "formation_energy_eV_per_atom": -2.833, "structure_is_from": "the Materials Project"}, {"formula": "SiO2", "space_group": "P3_221", "share_of_atoms": 0.136, "formation_energy_eV_per_atom": -3.021, "structure_is_from": "the Materials Project"}], "energy_above_that_mixture_meV_per_atom": 5}, "structure": {"cell": {"a": 7.506, "b": 7.746, "c": 10.197, "alpha": 83.34, "beta": 68.76, "gamma": 75.87}, "sites": [["Li", "2i", 0.1641, 0.406, 0.248], ["Li", "2i", 0.1808, 0.0759, 0.3646], ["Ca", "2i", 0.0237, 0.1678, 0.105], ["Ca", "2i", 0.4504, 0.8558, 0.8925], ["Si", "2i", 0.1481, 0.2289, 0.7631], ["Si", "2i", 0.2167, 0.6909, 0.5392], ["Si", "2i", 0.2636, 0.7665, 0.2353], ["Si", "2i", 0.3162, 0.4504, 0.9087], ["Si", "2i", 0.3661, 0.2997, 0.4601], ["O", "2i", 0.0267, 0.7629, 0.6691], ["O", "2i", 0.0737, 0.6917, 0.2434], ["O", "2i", 0.1588, 0.059, 0.8682], ["O", "2i", 0.1975, 0.3958, 0.8161], ["O", "2i", 0.2194, 0.8229, 0.3979], ["O", "2i", 0.2198, 0.4961, 0.4935], ["O", "2i", 0.2534, 0.661, 0.9262], ["O", "2i", 0.2786, 0.3283, 0.0515], ["O", "2i", 0.2941, 0.1768, 0.6034], ["O", "2i", 0.2968, 0.9427, 0.1386], ["O", "2i", 0.3497, 0.2232, 0.3282], ["O", "2i", 0.413, 0.6847, 0.5698], ["O", "2i", 0.4478, 0.6, 0.1885]], "relaxed_in": "r²SCAN", "before_relaxation": {"source": "a calculated one from the Materials Project", "space_group": "P-1", "cell": {"a": 7.587, "b": 7.851, "c": 10.306, "alpha": 83.22, "beta": 68.83, "gamma": 75.77}, "sites": [["Li", "2i", 0.1623, 0.4075, 0.2477], ["Li", "2i", 0.1774, 0.0783, 0.3727], ["Ca", "2i", 0.0239, 0.167, 0.106], ["Ca", "2i", 0.4509, 0.8524, 0.8913], ["Si", "2i", 0.1461, 0.2286, 0.764], ["Si", "2i", 0.2179, 0.6924, 0.5379], ["Si", "2i", 0.2647, 0.7681, 0.2339], ["Si", "2i", 0.3152, 0.4492, 0.9081], ["Si", "2i", 0.3644, 0.3011, 0.4611], ["O", "2i", 0.028, 0.7644, 0.6673], ["O", "2i", 0.0765, 0.6914, 0.2412], ["O", "2i", 0.1588, 0.0584, 0.8681], ["O", "2i", 0.196, 0.3946, 0.8162], ["O", "2i", 0.2184, 0.8246, 0.3968], ["O", "2i", 0.2211, 0.498, 0.4934], ["O", "2i", 0.2541, 0.6595, 0.9226], ["O", "2i", 0.2772, 0.3292, 0.0519], ["O", "2i", 0.289, 0.1785, 0.6036], ["O", "2i", 0.2977, 0.9424, 0.136], ["O", "2i", 0.3472, 0.2256, 0.3293], ["O", "2i", 0.4143, 0.6882, 0.5672], ["O", "2i", 0.4491, 0.6021, 0.1886]]}}, "notes_on_the_results": {"notes": ["Through its 5 O, Li1 shares edges with 1 Li, 2 Ca and 1 Si, and corners with 5 Si. Through its 4 O, Li2 shares edges with 1 Li, 2 Ca and 1 Si, and corners with 1 Ca and 3 Si. Through its 6 O, Ca1 shares edges with 2 Li and 4 Ca, and corners with 6 Si. Through its 6 O, Ca2 shares edges with 2 Li and 4 Ca, and corners with 1 Li and 6 Si. Through its 4 O, each Si shares edges with 0 to 2 Li, and corners with 0 to 3 Li, 1 to 4 Ca and 2 to 3 Si (Si–O–Si 129 to 159°).", "The relaxed crystal is itself among the listed phases, one from the Materials Project, and the Materials Project or the COD lists a sample in its space group.", "No moments survive from a start with parallel spins.", "The band gap is indirect, from the zone-boundary point k = (0, 0, 0.5) to Γ. The least direct gap lies at Γ. Here k is in the reciprocal axes of the conventional cell."]}, "run_times": {"relaxation_and_ground_state": ["The learned potential PET-MAD, first guess at the structure, which DFT may not use (44 atoms): 16 s on 4 vCPUs (AMD EPYC).", "r²SCAN single point, 2 runs (44 atoms): 20 s (80 k-points) and 21 s (18 k-points, spin-polarised) on 16 vCPUs (AMD EPYC).", "r²SCAN relaxation (44 atoms, 18 k-points, 6 steps): 19 s on 16 vCPUs (AMD EPYC).", "r²SCAN single point with band energies, 2 runs (44 atoms, 18 k-points): 12 s (bands at 14 k-points) and 27 s (bands at 92 k-points) on 16 vCPUs (AMD EPYC).", "Together these used 27 vCPU-minutes."]}}